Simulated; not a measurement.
{"formula": "LiCe2HO3", "space_group": "Immm", "property": "orbital make-up of the electronic states", "method": {"name": "r²SCAN, with Löwdin's projections of the states", "program": "our DFT code", "known_error": "In our tests on 61 crystals, our DFT code and VASP agreed within 0.05 eV on a centre and 1 point on a share nine times in ten, but another choice of orbitals often changes a share by 10 to 60% of itself, and typically moves a centre by 0.1 eV, or by 0.3 for an early metal's d and 0.7 for a metal's p."}, "notes": ["Our DFT code projects the states on free atoms' orbitals, made orthogonal by Löwdin's method, and our own script averages over energy, so counts and shares are approximate.", "A shell's centre is the mean energy of the middle 80% of its filled states, over all its element's atoms, and its marks are the means around their 10% and 90% points. Its count includes its share of the bonds, so a formally empty shell has one too.", "What a shell has below the lowest energy that is counted, as in the 2s bands of N, O and F, is left out, so its count can be short.", "Energies are from the valence-band top, and states are counted down to −12 eV. A shell may have gaps between its marks, so its centre is a mean and needn't be a level. Weight in a distant band can pull a mark far out, and the centre too.", "The shares of the highest filled and the lowest empty state are means over any states that are degenerate with them. Those within 0.3 eV can differ, since a flatter band nearby can outweigh that state.", "The rest of the states lies in shells that aren't named, such as most elements' outer s, or in no orbital, as between the atoms. Most metals' empty p shells aren't projected on, so their neighbours' counts and shares take in part of that weight.", "The d shell of Ce is wide enough to take in part of the neighbours' states, so its weight in the filled states can be too high.", "These states are calculated without spin–orbit coupling, which would split Ce 4f.", "The remaining notes are on the crystal's structure and ground state.", "r²SCAN leaves the 4f electron of trivalent Ce at the Fermi level, which can make an insulator a metal. A partly filled 4f shell has several states in r²SCAN, and a calculation can end in one that is up to 0.1 eV per atom above the lowest.", "Beside the open 4f shell of trivalent Ce, Eu or Yb, the gap in r²SCAN usually opens at the 4f levels, and was 4 to 8 times too narrow in our tests on five oxides.", "r²SCAN can choose the wrong magnetic order, or give one to a crystal that really has none."], "caution": "The crystal's structure or ground state is in some doubt; see the notes after the results.", "values": {"filled_shells": {"Ce 5d": {"electrons_per_atom": 1.3, "centre_eV": -5.15, "lower_mark_eV": -6.3, "upper_mark_eV": -3.6}, "Ce 4f": {"electrons_per_atom": 1.2, "centre_eV": -0.77, "lower_mark_eV": -4.4, "upper_mark_eV": -0.1}, "O 2p": {"electrons_per_atom": 4.9, "centre_eV": -4.71, "lower_mark_eV": -5.9, "upper_mark_eV": -3.6}, "H 1s": {"electrons_per_atom": 1.3, "centre_eV": -4.58, "lower_mark_eV": -6.5, "upper_mark_eV": -3.0}}, "shares_within_0.3_eV_of_the_valence_band_top_percent": {"Ce 4f": 96, "Ce 5d": 3, "O 2p": 1}, "shares_within_0.3_eV_of_the_conduction_band_bottom_percent": {"Ce 4f": 48, "Ce 5d": 43, "O 2p": 5, "H 1s": 1, "the rest": 3}, "shares_of_the_highest_filled_state_percent": {"Ce 4f": 97, "O 2p": 2, "Ce 5d": 1}, "shares_of_the_lowest_empty_state_percent": {"Ce 5d": 65, "Ce 4f": 25, "O 2p": 3, "H 1s": 2, "the rest": 5}, "other_spins_edge_below_the_valence_band_top_eV": 2.37, "other_spins_edge_above_the_conduction_band_bottom_eV": 0.15, "top_and_bottom_have_opposite_spins": true}, "structure": {"cell": {"a": 3.505, "b": 3.734, "c": 12.737}, "sites": [["Li", "2a", 0, 0, 0], ["Ce", "4i", 0, 0, 0.363], ["O", "2d", 0.5, 0, 0.5], ["O", "4i", 0, 0, 0.1771], ["H", "2b", 0, 0.5, 0.5]], "relaxed_in": "r²SCAN", "starting_structure": "a calculated one from the Materials Project"}, "ground_state": {"method": "r²SCAN", "program": "our DFT code", "energy_above_hull_meV_per_atom": 1, "magnetic_order": "ferromagnetic", "kind_of_order_is_decided_in_this_method": false}, "notes_on_the_results": {"notes": ["The remaining notes are on the crystal's structure and ground state.", "The magnetic order is undecided, since the lowest states are too close to rank with confidence.", "A distortion to a lower symmetry shifts atoms by up to 0.06 Å, which is averaged out in the structure that is given."]}, "run_times": {"this_property": ["Our DFT code, r²SCAN single point with density of states (28 atoms, 180 k-points, 648-point k-mesh for the density of states, spin-polarised): 9.1 min on 16 vCPUs (AMD EPYC)."]}}